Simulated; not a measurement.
{"formula": "C9H10F6O5", "space_group": "P2_1", "property": "relaxed structure and formation energy", "method": {"name": "r²SCAN+rVV10", "program": "dft", "known_error": "On molecular and organic crystals with hydrogen in our tests, none with a Hubbard U, it put 14 formation energies 0.1 eV per atom below their measured enthalpies, and made volumes 5% too small, on average. Its competing phases and elements may have used any of our builds. Put on one zero, their energies agreed within 0.13 meV per atom in nine of ten, but about one magnetic run in fifty ended in another state."}, "notes": ["The hull is built from a list of measured and predicted phases of these elements, in the same method. Most of those were relaxed by a learned potential and then loosely by DFT, which in a few left the potential's cell as it was.", "The formation energy leaves out zero-point energy, which matters with so much hydrogen.", "The cohesive energy is relative to free atoms, and not to free molecules.", "An organic compound can lie far above the hull and still keep, since its bonds change only over high barriers.", "The groups are judged by their atoms' distances, and leave out bonds to metals.", "A label such as C1 counts that element's sites, in the structure's order.", "The formation energy is relative to graphite, H₂ molecules, O₂ molecules and F₂ molecules.", "Our list of phases has no other structure of this formula, so none was compared.", "In a crystal of molecules, the gap in r²SCAN+rVV10 was typically 35 to 45% narrower than by G₀W₀ in our tests."], "values": {"formation_energy_eV_per_atom": -0.869, "energy_above_hull_meV_per_atom": 244, "cohesive_energy_eV_per_atom": 4.61, "band_gap_eV": 5.23, "gap_is_direct": false, "least_direct_gap_eV": 5.31, "density_g_per_cm3": 1.8, "volume_Å3_per_atom": 9.62, "magnetic_order": "none", "covalent_groups_of_non_metals_per_formula_unit": {"C9H10F6O5": 1}, "dimensions_of_bonding": 0, "is_polar": true, "nearest_neighbours_Å": {"H–O": 0.99, "C–H": 1.09, "C–O": 1.22, "C–F": 1.34}, "neighbours": {"C1": "2 O at 1.43 and 1.44 Å and 2 C at 1.50 and 1.52 Å", "C2 and C3": "3 H at 1.09 Å and 1 C at 1.50 to 1.52 Å", "C4": "2 O at 1.22 and 1.31 Å (124° apart) and 1 C at 1.52 Å", "C5 and C6": "1 H at 1.09 to 1.10 Å, 1 O at 1.41 to 1.42 Å and 2 C at 1.52 to 1.55 Å", "C7 and C9": "3 F at 1.34 to 1.35 Å and 1 C at 1.55 to 1.56 Å", "C8": "1 O at 1.39 Å and 3 C (2 at 1.55 and 1 at 1.56 Å)", "H1, H2, H4, H5, H6, H7, H8 and H9": "1 C at 1.09 to 1.10 Å", "H3 and H10": "1 O at 0.99 to 1.00 Å, facing 1 O at 1.62 to 1.67 Å (O–H···O 163 to 173°)", "O1 and O3": "2 C at 1.41 to 1.44 Å (107 to 108° apart)", "O2 and O5": "1 H at 0.99 to 1.00 Å and 1 C at 1.31 to 1.39 Å", "O4": "1 C at 1.22 Å", "F1, F2, F3, F4, F5 and F6": "1 C at 1.34 to 1.35 Å"}, "lowest_mixture_of_other_formulas": [{"formula": "(H3O)(HF)3F", "space_group": "P-1", "share_of_atoms": 0.367, "formation_energy_eV_per_atom": -1.541, "structure_is_from": "the Materials Project"}, {"formula": "C", "share_of_atoms": 0.25}, {"formula": "(H3O)(HF)F", "space_group": "P2_1/c", "share_of_atoms": 0.233, "formation_energy_eV_per_atom": -1.46, "structure_is_from": "the Materials Project"}, {"formula": "CO2", "space_group": "Pa-3", "share_of_atoms": 0.15, "formation_energy_eV_per_atom": -1.384, "structure_is_from": "the Materials Project"}], "energy_above_that_mixture_meV_per_atom": 244}, "structure": {"cell": {"a": 9.43, "b": 6.397, "c": 9.962, "beta": 106.08}, "sites": [["C", "2a", 0.0129, 0, 0.1942], ["C", "2a", 0.0577, 0.2923, 0.7881], ["C", "2a", 0.0832, 0.6403, 0.9145], ["C", "2a", 0.1647, 0.8654, 0.5062], ["C", "2a", 0.1891, 0.031, 0.4047], ["C", "2a", 0.2616, 0.9459, 0.2941], ["C", "2a", 0.3702, 0.2806, 0.2176], ["C", "2a", 0.4034, 0.0659, 0.292], ["C", "2a", 0.4944, 0.9314, 0.2147], ["H", "2a", 0.0197, 0.6897, 0.2842], ["H", "2a", 0.0267, 0.7876, 0.9183], ["H", "2a", 0.0288, 0.7923, 0.6087], ["H", "2a", 0.0936, 0.2133, 0.8887], ["H", "2a", 0.1093, 0.5665, 1.0169], ["H", "2a", 0.1532, 0.3182, 0.7487], ["H", "2a", 0.1866, 0.6706, 0.8895], ["H", "2a", 0.2542, 0.1562, 0.4672], ["H", "2a", 0.2925, 0.7818, 0.3165], ["H", "2a", 0.4199, 0.6501, 0.5594], ["O", "2a", 0.0535, 0.1148, 0.3237], ["O", "2a", 0.0489, 0.9086, 0.5498], ["O", "2a", 0.1515, 0.9688, 0.1654], ["O", "2a", 0.2443, 0.7145, 0.5444], ["O", "2a", 0.4802, 0.0947, 0.4309], ["F", "2a", 0.2654, 0.3847, 0.2591], ["F", "2a", 0.3249, 0.2648, 0.0782], ["F", "2a", 0.4076, 0.8288, 0.1052], ["F", "2a", 0.4107, 0.5468, 0.8329], ["F", "2a", 0.4259, 0.29, 0.6971], ["F", "2a", 0.4911, 0.4002, 0.2505]], "relaxed_in": "r²SCAN+rVV10", "before_relaxation": {"source": "a measured one from the Crystallography Open Database", "space_group": "P2_1", "cell": {"a": 9.47, "b": 6.58, "c": 10.22, "beta": 106.01}, "sites": [["C", "2a", 0.0058, 0, 0.1979], ["C", "2a", 0.0607, 0.2956, 0.7935], ["C", "2a", 0.0871, 0.6383, 0.9061], ["C", "2a", 0.1652, 0.8565, 0.4993], ["C", "2a", 0.1822, 0.0208, 0.4005], ["C", "2a", 0.2552, 0.9438, 0.2892], ["C", "2a", 0.3713, 0.2675, 0.2282], ["C", "2a", 0.3967, 0.0579, 0.2864], ["C", "2a", 0.4807, 0.9315, 0.205], ["H", "2a", 0.0118, 0.7084, 0.2684], ["H", "2a", 0.0326, 0.7633, 0.9109], ["H", "2a", 0.0447, 0.8026, 0.6021], ["H", "2a", 0.0902, 0.2337, 0.8842], ["H", "2a", 0.113, 0.5709, 0.9951], ["H", "2a", 0.147, 0.3111, 0.7591], ["H", "2a", 0.177, 0.6716, 0.8808], ["H", "2a", 0.244, 0.1327, 0.4532], ["H", "2a", 0.2769, 0.7953, 0.3026], ["H", "2a", 0.4341, 0.5814, 0.5698], ["O", "2a", 0.0463, 0.1032, 0.3252], ["O", "2a", 0.0522, 0.895, 0.5477], ["O", "2a", 0.1457, 0.9742, 0.1638], ["O", "2a", 0.2426, 0.7108, 0.5286], ["O", "2a", 0.476, 0.0678, 0.424], ["F", "2a", 0.2713, 0.3694, 0.2737], ["F", "2a", 0.3232, 0.2708, 0.0916], ["F", "2a", 0.3981, 0.8628, 0.0911], ["F", "2a", 0.4077, 0.5334, 0.8193], ["F", "2a", 0.4562, 0.2691, 0.7173], ["F", "2a", 0.4943, 0.3768, 0.2616]]}}, "measured": ["Measured at 100 K: a = 9.470 Å, b = 6.580 Å, c = 10.220 Å and β = 106.01° (Journal of Organic Chemistry, 2012; COD 4027707). The relaxed volume is 5.7% smaller. In the measured cell, the relaxed fractional coordinates put the farthest atom 0.44 Å from its measured place. One C atom's nearest C in the measured crystal lies at 1.49 Å, and in the relaxed one those two lie 1.55 Å apart. Either the calculation or the measurement may be at fault, since published coordinates are often much less sure than the cell."], "notes_on_the_results": {"notes": ["DFT reaches this structure both by itself and after a learned potential has taken the relaxation's first steps. No distortion of lower symmetry was looked for, except any that an order of spins or orbitals brings, so the crystal may be unstable against one.", "Its volume ends 6% smaller than in the measured structure from which it began. The calculation leaves out thermal and zero-point expansion.", "The strongest bonds, judged by their lengths, form separate C₉H₁₀O₅F₆ groups, and the shortest contact between those is H–O at 1.62 Å. Between atoms other than H it is O–O at 2.59 Å.", "No moments survive from a start with parallel spins.", "The band gap is indirect, from the zone-boundary point k = (0, 0, 0.5) to the zone-boundary point k = (0.5, 0.5, −0.5). The least direct gap lies at a point near k = (0.06, 0.42, 0.06). Here k is in the reciprocal axes of the conventional cell."]}, "run_times": {"relaxation_and_ground_state": ["The learned potential PET-MAD, first guess at the structure, which DFT may not use (60 atoms): 58 s on 4 vCPUs (AMD EPYC).", "r²SCAN+rVV10 single point, 2 runs (60 atoms, 18 k-points, spin-polarised): 24 to 26 s each on 16 vCPUs (Intel Xeon).", "r²SCAN+rVV10 relaxation, 3 runs (60 atoms): from 32 s (60 k-points, 2 steps) to 53 s (18 k-points, 15 steps) on 16 vCPUs (Intel Xeon), summing to 2.1 min.", "r²SCAN+rVV10 single point with band energies, 3 runs (60 atoms, 18 k-points): from 33 s (bands at 36 k-points) to 70 s (bands at 55 k-points) on 16 vCPUs (Intel Xeon), summing to 2.3 min.", "Together these used 88 vCPU-minutes."]}}